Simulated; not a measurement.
{"series": "A radical breaks one of a surface atom's bonds (the etchant: Br; the atom's end groups: Br₂; the atom's bonds to the solid: 2; the atom that the radical attacks: the reacting one; the earlier steps: 1 × HBr; the kind of bond: one to the solid)", "what_changes": "the surface and its site, and where an atom has unlike bonds the one that breaks", "about": "These values are gathered from the members' own records, and the series may have further members that aren't given here. A pair of members is compared in the methods that have both. The methods disagree on it if two put it in opposite orders, each by more than any stated margin, and it's otherwise too close to tell if one is within that margin. Signs are counted likewise. A percentage is null where the mean size is within the margin. Agreement between methods doesn't show that they're right.", "quantities": [{"quantity": "the largest rise on the whole way from the reactants to the products, any desorption included, in eV", "methods_and_checks": [{"for": ["Ge(100)-(2×1), with one H on each dimer atom; site 1; (*Ge)₂GeBr₂; bond to *Ge (a back bond)", "Ge(110), with one H on each top Ge atom; site 1; (*Ge)(*GeH)GeBr₂; bond to *Ge (a back bond)", "Si(100)-(2×1), with one H on each dimer atom; site 1; (*Si)₂SiBr₂; bond to *Si (a back bond)", "Si(111), with one H on each top Si atom; site 1; (*Si)₂SiBr₂; bond to *Si (a back bond)"], "about": "Plane-wave PAW DFT on slabs in the DFT code, with no zero-point terms. A learned potential proposed the structures, r²SCAN+rVV10 converged them, and any other method is a single point on those. For five abstractions of H from silanes and germane by H or Br atoms in the gas, whose measured activation energies are 0.03 to 0.22 eV, r²SCAN+rVV10 and HSE06-D3(BJ) gave no barrier, and CCSD(T) on r²SCAN+rVV10's paths was 67% too low, so all missed our mark. The highest step of one atom's removal didn't predict the measured activation energies of eight whole etches of Si and SiO₂, and missed our mark. Three of those, all by halogens or their atoms, had a stage for which no path to a stable product was found, and the other five were off by 0.8 eV on average (about 80%). RPBE has no dispersion term, so can put a state that dispersion binds, as it does a large adsorbed molecule, far too high. The methods' agreement is therefore also counted without it. A value “on a cluster” is a hybrid's on the slab, corrected to the named method on a cluster that is cut from it, and so isn't independent of that hybrid's."}, {"for": ["Ge(110), with one H on each top Ge atom; site 1; (*Ge)(*GeH)GeBr₂; bond to *GeH (a chain bond)", "Ge(111), with one H on each top Ge atom; site 1; (*Ge)₂GeBr₂; bond to *Ge (a back bond)", "Si(110), with one H on each top Si atom; site 1; (*Si)(*SiH)SiBr₂; bond to *Si (a back bond)", "Si(110), with one H on each top Si atom; site 1; (*Si)(*SiH)SiBr₂; bond to *SiH (a chain bond)"], "about": "Plane-wave PAW DFT on slabs in the DFT code, with no zero-point terms. A learned potential proposed the structures, r²SCAN+rVV10 converged them, and any other method is a single point on those. For five abstractions of H from silanes and germane by H or Br atoms in the gas, whose measured activation energies are 0.03 to 0.22 eV, r²SCAN+rVV10 and HSE06-D3(BJ) gave no barrier, and CCSD(T) on r²SCAN+rVV10's paths was 67% too low, so all missed our mark. The highest step of one atom's removal didn't predict the measured activation energies of eight whole etches of Si and SiO₂, and missed our mark. Three of those, all by halogens or their atoms, had a stage for which no path to a stable product was found, and the other five were off by 0.8 eV on average (about 80%). RPBE has no dispersion term, so can put a state that dispersion binds, as it does a large adsorbed molecule, far too high. The methods' agreement is therefore also counted without it."}], "members": [{"member": "Ge(100)-(2×1), with one H on each dimer atom; site 1; (*Ge)₂GeBr₂; bond to *Ge (a back bond)", "note": "Only a part of the step has a saddle. One of its states has partly filled levels, and so no true spin state."}, {"member": "Ge(110), with one H on each top Ge atom; site 1; (*Ge)(*GeH)GeBr₂; bond to *Ge (a back bond)", "note": "No saddle was found. Its own record lists a doubt. Earlier steps pressed their atoms into a tight place, and the value includes the relief of any strain there. Its path was found by leading the etchant in along one line, and a free one may react elsewhere first.", "r²SCAN+rVV10": 0.0}, {"member": "Ge(110), with one H on each top Ge atom; site 1; (*Ge)(*GeH)GeBr₂; bond to *GeH (a chain bond)", "note": "No path was found. Earlier steps pressed their atoms into a tight place, and the value includes the relief of any strain there."}, {"member": "Ge(111), with one H on each top Ge atom; site 1; (*Ge)₂GeBr₂; bond to *Ge (a back bond)", "note": "No saddle was found. Its own record lists a doubt. One of its states has partly filled levels, and so no true spin state. Its path was found by leading the etchant in along one line, and a free one may react elsewhere first.", "r²SCAN+rVV10": 0.0}, {"member": "Si(100)-(2×1), with one H on each dimer atom; site 1; (*Si)₂SiBr₂; bond to *Si (a back bond)", "note": "Its own record lists a doubt. One of its states has partly filled levels, and so no true spin state. Its saddle comes after the etchant has bound, which it did with no barrier. Its path was found by leading the etchant in along one line, and a free one may react elsewhere first.", "r²SCAN+rVV10": 0.04, "HSE06-D3(BJ)": 0.0, "rev-vdW-DF2": 0.05, "RPBE": 0.06}, {"member": "Si(110), with one H on each top Si atom; site 1; (*Si)(*SiH)SiBr₂; bond to *Si (a back bond)", "note": "No path was found. Earlier steps pressed their atoms into a tight place, and the value includes the relief of any strain there. In r²SCAN+rVV10 a rough line to a product, with no converged saddle, rose by 0.12 eV, before any desorption."}, {"member": "Si(110), with one H on each top Si atom; site 1; (*Si)(*SiH)SiBr₂; bond to *SiH (a chain bond)", "note": "No path was found. Earlier steps pressed their atoms into a tight place, and the value includes the relief of any strain there."}, {"member": "Si(111), with one H on each top Si atom; site 1; (*Si)₂SiBr₂; bond to *Si (a back bond)", "note": "Only a later part of the step has a saddle. One of its states has partly filled levels, and so no true spin state. "}]}, {"quantity": "the adsorption energy, in eV", "methods_and_checks": ["Plane-wave PAW DFT on slabs in the DFT code, with no zero-point terms. A learned potential proposed the structures, r²SCAN+rVV10 converged them, and any other method is a single point on those. For five abstractions of H from silanes and germane by H or Br atoms in the gas, whose measured activation energies are 0.03 to 0.22 eV, r²SCAN+rVV10 and HSE06-D3(BJ) gave no barrier, and CCSD(T) on r²SCAN+rVV10's paths was 67% too low, so all missed our mark. The highest step of one atom's removal didn't predict the measured activation energies of eight whole etches of Si and SiO₂, and missed our mark. Three of those, all by halogens or their atoms, had a stage for which no path to a stable product was found, and the other five were off by 0.8 eV on average (about 80%). RPBE has no dispersion term, so can put a state that dispersion binds, as it does a large adsorbed molecule, far too high. The methods' agreement is therefore also counted without it. A value “on a cluster” is a hybrid's on the slab, corrected to the named method on a cluster that is cut from it, and so isn't independent of that hybrid's."], "members": [{"member": "Ge(100)-(2×1), with one H on each dimer atom; site 1; (*Ge)₂GeBr₂; bond to *Ge (a back bond)", "note": "Its own record lists a doubt. One of its states has partly filled levels, and so no true spin state. Here the adsorbed radical has already lost most of its spin, and so is chemically bound.", "r²SCAN+rVV10": -1.15, "HSE06-D3(BJ)": -0.92, "rev-vdW-DF2": -1.43, "RPBE": -0.79}, {"member": "Si(111), with one H on each top Si atom; site 1; (*Si)₂SiBr₂; bond to *Si (a back bond)", "note": "Its own record lists a doubt. One of its states has partly filled levels, and so no true spin state. ", "r²SCAN+rVV10": -0.57, "CCSD(T) on a cluster": -0.34, "HSE06-D3(BJ)": -0.54, "rev-vdW-DF2": -0.65, "RPBE": -0.25, "ωB97M-V on a cluster": -0.4}], "agreement": {"margin": 0.03, "all methods but RPBE and CCSD(T) on a cluster and ωB97M-V on a cluster": {"on_each_member's_sign": {"agree": 2, "disagree": 0}, "on_each_pair's_order": {"agree": 1, "disagree": 0}}, "all methods": {"on_each_member's_sign": {"agree": 2, "disagree": 0}, "on_each_pair's_order": {"agree": 1, "disagree": 0}}, "HSE06-D3(BJ) against r²SCAN+rVV10": {"on_each_member's_sign": {"agree": 2, "disagree": 0}, "on_each_pair's_order": {"agree": 1, "disagree": 0}, "mean_difference": 0.13, "mean_absolute_difference_as_percent_of_the_mean_size": 15.1, "mean_absolute_difference_in_changes_between_members_as_percent_of_their_mean_size": 34.5}, "rev-vdW-DF2 against r²SCAN+rVV10": {"on_each_member's_sign": {"agree": 2, "disagree": 0}, "on_each_pair's_order": {"agree": 1, "disagree": 0}, "mean_difference": -0.18, "mean_absolute_difference_as_percent_of_the_mean_size": 20.9, "mean_absolute_difference_in_changes_between_members_as_percent_of_their_mean_size": 34.5}, "RPBE against r²SCAN+rVV10": {"on_each_member's_sign": {"agree": 2, "disagree": 0}, "on_each_pair's_order": {"agree": 1, "disagree": 0}, "mean_difference": 0.34, "mean_absolute_difference_as_percent_of_the_mean_size": 39.5, "mean_absolute_difference_in_changes_between_members_as_percent_of_their_mean_size": 6.9}}}, {"quantity": "the reaction energy, in eV", "methods_and_checks": [{"for": ["Ge(100)-(2×1), with one H on each dimer atom; site 1; (*Ge)₂GeBr₂; bond to *Ge (a back bond)", "Ge(110), with one H on each top Ge atom; site 1; (*Ge)(*GeH)GeBr₂; bond to *Ge (a back bond)", "Si(100)-(2×1), with one H on each dimer atom; site 1; (*Si)₂SiBr₂; bond to *Si (a back bond)", "Si(111), with one H on each top Si atom; site 1; (*Si)₂SiBr₂; bond to *Si (a back bond)"], "about": "Plane-wave PAW DFT on slabs in the DFT code, with no zero-point terms. A learned potential proposed the structures, r²SCAN+rVV10 converged them, and any other method is a single point on those. For five abstractions of H from silanes and germane by H or Br atoms in the gas, whose measured activation energies are 0.03 to 0.22 eV, r²SCAN+rVV10 and HSE06-D3(BJ) gave no barrier, and CCSD(T) on r²SCAN+rVV10's paths was 67% too low, so all missed our mark. The highest step of one atom's removal didn't predict the measured activation energies of eight whole etches of Si and SiO₂, and missed our mark. Three of those, all by halogens or their atoms, had a stage for which no path to a stable product was found, and the other five were off by 0.8 eV on average (about 80%). RPBE has no dispersion term, so can put a state that dispersion binds, as it does a large adsorbed molecule, far too high. The methods' agreement is therefore also counted without it. A value “on a cluster” is a hybrid's on the slab, corrected to the named method on a cluster that is cut from it, and so isn't independent of that hybrid's."}, {"for": ["Ge(110), with one H on each top Ge atom; site 1; (*Ge)(*GeH)GeBr₂; bond to *GeH (a chain bond)", "Ge(111), with one H on each top Ge atom; site 1; (*Ge)₂GeBr₂; bond to *Ge (a back bond)", "Si(110), with one H on each top Si atom; site 1; (*Si)(*SiH)SiBr₂; bond to *Si (a back bond)", "Si(110), with one H on each top Si atom; site 1; (*Si)(*SiH)SiBr₂; bond to *SiH (a chain bond)"], "about": "Plane-wave PAW DFT on slabs in the DFT code, with no zero-point terms. A learned potential proposed the structures, r²SCAN+rVV10 converged them, and any other method is a single point on those. For five abstractions of H from silanes and germane by H or Br atoms in the gas, whose measured activation energies are 0.03 to 0.22 eV, r²SCAN+rVV10 and HSE06-D3(BJ) gave no barrier, and CCSD(T) on r²SCAN+rVV10's paths was 67% too low, so all missed our mark. The highest step of one atom's removal didn't predict the measured activation energies of eight whole etches of Si and SiO₂, and missed our mark. Three of those, all by halogens or their atoms, had a stage for which no path to a stable product was found, and the other five were off by 0.8 eV on average (about 80%). RPBE has no dispersion term, so can put a state that dispersion binds, as it does a large adsorbed molecule, far too high. The methods' agreement is therefore also counted without it."}], "members": [{"member": "Ge(100)-(2×1), with one H on each dimer atom; site 1; (*Ge)₂GeBr₂; bond to *Ge (a back bond)", "note": "Its own record lists a doubt. One of its states has partly filled levels, and so no true spin state.", "r²SCAN+rVV10": -1.34, "HSE06-D3(BJ)": -1.26, "rev-vdW-DF2": -1.42, "RPBE": -1.07, "ωB97M-V on a cluster": -1.17}, {"member": "Ge(110), with one H on each top Ge atom; site 1; (*Ge)(*GeH)GeBr₂; bond to *Ge (a back bond)", "note": "Its own record lists a doubt. Earlier steps pressed their atoms into a tight place, and the value includes the relief of any strain there.", "r²SCAN+rVV10": -2.41, "HSE06-D3(BJ)": -2.28, "rev-vdW-DF2": -2.39, "RPBE": -2.4, "ωB97M-V on a cluster": -2.24}, {"member": "Ge(110), with one H on each top Ge atom; site 1; (*Ge)(*GeH)GeBr₂; bond to *GeH (a chain bond)", "note": "Other bonds changed too, so its value isn't this step's. Earlier steps pressed their atoms into a tight place, and the value includes the relief of any strain there."}, {"member": "Ge(111), with one H on each top Ge atom; site 1; (*Ge)₂GeBr₂; bond to *Ge (a back bond)", "note": "Its own record lists a doubt. One of its states has partly filled levels, and so no true spin state.", "r²SCAN+rVV10": -1.26, "HSE06-D3(BJ)": -1.08, "rev-vdW-DF2": -1.56, "RPBE": -1.21}, {"member": "Si(100)-(2×1), with one H on each dimer atom; site 1; (*Si)₂SiBr₂; bond to *Si (a back bond)", "note": "Its own record lists a doubt. One of its states has partly filled levels, and so no true spin state.", "r²SCAN+rVV10": -1.37, "CCSD(T) on a cluster": -1.15, "HSE06-D3(BJ)": -1.29, "rev-vdW-DF2": -1.31, "RPBE": -0.96, "ωB97M-V on a cluster": -1.17}, {"member": "Si(110), with one H on each top Si atom; site 1; (*Si)(*SiH)SiBr₂; bond to *Si (a back bond)", "note": "Its own record lists a doubt. Earlier steps pressed their atoms into a tight place, and the value includes the relief of any strain there.", "r²SCAN+rVV10": -2.78, "HSE06-D3(BJ)": -2.59, "rev-vdW-DF2": -2.64, "RPBE": -2.63}, {"member": "Si(110), with one H on each top Si atom; site 1; (*Si)(*SiH)SiBr₂; bond to *SiH (a chain bond)", "note": "In its only product the radical lies nearer the bond's other atom, so its value isn't this step's. Earlier steps pressed their atoms into a tight place, and the value includes the relief of any strain there."}, {"member": "Si(111), with one H on each top Si atom; site 1; (*Si)₂SiBr₂; bond to *Si (a back bond)", "note": "Its own record lists a doubt. One of its states has partly filled levels, and so no true spin state. ", "r²SCAN+rVV10": -1.12, "CCSD(T) on a cluster": -0.9, "HSE06-D3(BJ)": -1.05, "rev-vdW-DF2": -1.12, "RPBE": -0.74, "ωB97M-V on a cluster": -0.93}], "agreement": {"margin": 0.03, "all methods but RPBE and ωB97M-V on a cluster and CCSD(T) on a cluster": {"on_each_member's_sign": {"agree": 6, "disagree": 0}, "on_each_pair's_order": {"agree": 11, "disagree": 2, "too_close_to_tell": 2}}, "all methods": {"on_each_member's_sign": {"agree": 6, "disagree": 0}, "on_each_pair's_order": {"agree": 11, "disagree": 2, "too_close_to_tell": 2}}, "HSE06-D3(BJ) against r²SCAN+rVV10": {"on_each_member's_sign": {"agree": 6, "disagree": 0}, "on_each_pair's_order": {"agree": 13, "disagree": 0, "too_close_to_tell": 2}, "mean_difference": 0.122, "mean_absolute_difference_as_percent_of_the_mean_size": 7.1, "mean_absolute_difference_in_changes_between_members_as_percent_of_their_mean_size": 8.1}, "rev-vdW-DF2 against r²SCAN+rVV10": {"on_each_member's_sign": {"agree": 6, "disagree": 0}, "on_each_pair's_order": {"agree": 12, "disagree": 2, "too_close_to_tell": 1}, "mean_difference": -0.0267, "mean_absolute_difference_as_percent_of_the_mean_size": 5.8, "mean_absolute_difference_in_changes_between_members_as_percent_of_their_mean_size": 22.4}, "RPBE against r²SCAN+rVV10": {"on_each_member's_sign": {"agree": 6, "disagree": 0}, "on_each_pair's_order": {"agree": 12, "disagree": 2, "too_close_to_tell": 1}, "mean_difference": 0.212, "mean_absolute_difference_as_percent_of_the_mean_size": 12.4, "mean_absolute_difference_in_changes_between_members_as_percent_of_their_mean_size": 26.4}, "ωB97M-V on a cluster against r²SCAN+rVV10": {"on_each_member's_sign": {"agree": 4, "disagree": 0}, "on_each_pair's_order": {"agree": 5, "disagree": 0, "too_close_to_tell": 1}, "mean_difference": 0.183, "mean_absolute_difference_as_percent_of_the_mean_size": 11.7, "mean_absolute_difference_in_changes_between_members_as_percent_of_their_mean_size": 2.8}, "CCSD(T) on a cluster against r²SCAN+rVV10": {"on_each_member's_sign": {"agree": 2, "disagree": 0}, "on_each_pair's_order": {"agree": 1, "disagree": 0}, "mean_difference": 0.22, "mean_absolute_difference_as_percent_of_the_mean_size": 17.7, "mean_absolute_difference_in_changes_between_members_as_percent_of_their_mean_size": 0.0}}}]}